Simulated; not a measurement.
{"formula": "K2Mg3F8", "space_group": "C2/m", "property": "spin–orbit splittings at the band edges", "method": {"name": "r²SCAN with spin–orbit coupling", "program": "dft", "known_error": "In our tests on 11 semiconductors with no atom heavier than tellurium, r²SCAN's split-off energies were typically 5% under the measured ones (in Carrier and Wei, arXiv:cond-mat/0403409), while its gaps are usually too narrow, and its spin splittings have had only one test against measurement (Sakano et al., arXiv:1205.3005)."}, "notes": ["The bands, and so the gap, were made self-consistent with spin–orbit coupling, with no atom moved.", "The crystal has an inversion, which with time reversal keeps every level twofold, so no band's spins are split.", "Coordinates of k are in the reciprocal axes of the conventional cell.", "The remaining notes are on the crystal's structure and ground state.", "The gap of a halide in r²SCAN is typically 25 to 35% too narrow, by our tests."], "structure": {"cell": {"a": 12.355, "b": 6.202, "c": 5.255, "beta": 108.95}, "sites": [["K", "4i", 0.2746, 0, 0.8317], ["Mg", "2a", 0, 0, 0], ["Mg", "4h", 0, 0.2596, 0.5], ["F", "4i", 0.0874, 0, 0.4004], ["F", "4i", 0.4013, 0, 0.5335], ["F", "8j", 0.0896, 0.2177, 0.882]], "relaxed_in": "r²SCAN", "starting_structure": "a calculated one from the Alexandria database"}, "values": {"r²SCAN_gap_without_the_coupling_eV": 7.35, "r²SCAN_gap_with_the_coupling_eV": 7.35, "valence_top_at": "zone-boundary point k = (1, 0, −0.5)", "conduction_bottom_at": "Γ", "valence_spin_splitting_meV": 0, "valence_spin_splitting_coefficient_α_eV_Å": 0, "conduction_spin_splitting_meV": 0, "conduction_spin_splitting_coefficient_α_eV_Å": 0}, "ground_state": {"method": "r²SCAN", "program": "dft", "energy_above_hull_meV_per_atom": 73, "magnetic_order": "none"}, "notes_on_the_results": {"notes": ["Without the coupling, neither edge is a threefold level that lies clear of the other bands, so no split-off energy is given."]}, "run_times": {"this_property": ["r²SCAN+SOC single point with band energies (13 atoms, 48 k-points, with a search for the band edges over many further k-points): 13 s on 16 vCPUs (Intel Xeon)."]}}